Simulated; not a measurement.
{"formula": "CuAl3P2Se2", "space_group": "P-4m2", "property": "point defect", "of": {"defect": "Se vacancy"}, "method": {"name": "HSE06 supercell at one k-point, with the atoms held where r²SCAN left them after a search in PBEsol, and corrected for its size", "program": "VASP 6.6.1, with our DFT code for the band gap and the permittivities, and pydefect 0.10.1 for the correction", "known_error": "Seven anion vacancies' levels were 0.5 eV from measured ones on average."}, "notes": ["Charges from +2 to −2 were calculated, in a supercell of 64 atoms whose images lie 11.0 Å apart. There, at one mean-value k-point, away from Γ, VASP relaxed 14 defect structures with PBEsol, and then, with r²SCAN, the best at each charge that the defect held. A relaxation stops, often at its first step in the second functional, once it is predicted to gain under 4 meV more in the first or 8 meV in the second, and that gain is counted. One that runs out of steps may have up to 50 meV left. The size correction (after Kumagai and Oba) uses a static permittivity of 9.1 to 9.2 by axis.", "Only the nearest neighbours are listed, so longer bonds may be left out.", "The remaining notes are on the crystal's structure and ground state.", "r²SCAN puts Cu's and Ag's filled d levels too high, so such a compound's gap is typically 0.6 to 1.1 eV too narrow, and can close."], "caution": "Some of these results are doubtful; see the notes after them.", "values": {"host_band_gap_eV": 1.91, "stable_charges": [2, 0, -1, -2], "transition_levels": [{"charges": "+2/0", "above_valence_band_eV": 0.31, "below_conduction_band_eV": 1.6}, {"charges": "0/-1", "above_valence_band_eV": 1.07, "below_conduction_band_eV": 0.83}, {"charges": "-1/-2", "above_valence_band_eV": 1.75, "below_conduction_band_eV": 0.16}]}, "structure": {"cell": {"a": 3.891, "c": 11.126}, "sites": [["Cu", "1a", 0, 0, 0], ["Al", "1d", 0, 0, 0.5], ["Al", "2f", 0.5, 0.5, 0.2558], ["P", "2g", 0, 0.5, 0.3773], ["Se", "2g", 0, 0.5, 0.8731]], "relaxed_in": "r²SCAN", "starting_structure": "a calculated one, made by putting other elements into a structure from the Materials Project or the Crystallography Open Database and relaxing it with the learned potential PET-OMat"}, "ground_state": {"method": "r²SCAN", "program": "our DFT code", "energy_above_hull_meV_per_atom": 6, "magnetic_order": "none"}, "notes_on_the_results": {"notes": ["VASP then ran HSE06 on five of the defect's structures and on the perfect cell, with the atoms held. Those are the states that were stable in r²SCAN or might become so, and the hybrid hasn't tested any other charge. The valence-band top is the perfect cell's highest level, moved by r²SCAN's step from its k-point to the true top, and the gap of 1.9 eV is HSE06's by our DFT code.", "As the Fermi level rises through the gap, the defect's charge goes from +2 to 0, then −1, then −2. (+2/0) lies 0.31 eV above the valence-band top and 1.60 eV below the conduction-band bottom. It takes more than one electron at once (negative U), and there the charge +1 lies 0.33 eV higher. (0/−1) lies 1.07 eV above the valence-band top and 0.83 eV below the conduction-band bottom. (−1/−2) lies 1.75 eV above the valence-band top and 0.16 eV below the conduction-band bottom.", "Counting from the valence-band top, the study from r²SCAN's energies, in the same gap, has (+2/0) at 0.16 eV; (0/−1) at 1.14 eV; (−1/−2) at 1.83 eV.", "At a charge of +2, its 2 nearest Cu (at first 2.40 Å away) move about 0.6 Å outwards, and its 2 nearest Al (at first 2.42 Å away) move about 0.55 Å outwards. At a charge of 0, one Cu atom nearby moves 1.1 Å towards the site, and then has 1 Cu at 2.44 Å, 3 Se at 2.55 to 2.89 Å and 2 Al at 2.78 to 2.84 Å, while one other Cu atom moves 1.1 Å towards the site. At a charge of −1, with one unpaired electron and 67% of the atoms' spin on two Al and two Cu, one Cu atom nearby moves 1.4 Å towards the site, and then has 1 Cu at 2.35 Å, 1 Se at 2.49 Å and 2 Al at 2.57 to 2.61 Å, while one other Cu atom moves 1.4 Å towards the site. At a charge of −2, one Cu atom nearby moves 1.5 Å towards the site, and then has 1 Cu at 2.32 Å, 2 Al at 2.49 to 2.54 Å and 1 Se at 2.49 Å, while one other Cu atom moves 1.5 Å towards the site.", "That near the conduction-band bottom, and at so high a charge, (−1/−2) may not lie in the gap at all, given the error of the correction for the cell's size."]}, "run_times": {"this_property": ["Our DFT code, r²SCAN single point (8 atoms, 50 k-points): 7 s on 4 vCPUs (AMD EPYC).", "Our DFT code, HSE06 single point with band energies (8 atoms, 147 k-points, bands at 3 k-points): 71 s on 16 vCPUs (AMD EPYC).", "Our DFT code, r²SCAN single point with band energies (8 atoms, 128 k-points, bands at 4 k-points): 8 s on 4 vCPUs (AMD EPYC).", "Our DFT code, r²SCAN DFPT Γ-point phonons, permittivity and Born charges with their ground state (8 atoms, 128 k-points, further k-points of its own for the field's response): 35 s on 16 vCPUs (AMD EPYC).", "pydefect, finite-size charge corrections, 18 runs: 2 to 3 s each on 4 vCPUs, summing to 42 s.", "Its runs, timed or not, include those on the perfect crystal, and the semilocal search for the defect's structures."]}}